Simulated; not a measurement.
{"formula": "In7Te", "space_group": "Fm-3m", "property": "phonon-limited electrical resistivity", "method": {"name": "An attempt at harmonic phonons and their coupling to the electrons by linear response in r²SCAN, without spin–orbit coupling", "program": "dft", "known_error": "In our tests, several metals that have been made had an imaginary phonon in PBEsol, and of the 48 that didn't, three had one in r²SCAN."}, "values": {"resistivity_300K_microohm_cm": null}, "structure": {"cell": {"a": 9.636}, "sites": [["In", "4a", 0, 0, 0], ["In", "24d", 0, 0.25, 0.25], ["Te", "4b", 0.5, 0.5, 0.5]], "relaxed_in": "r²SCAN", "starting_structure": "a calculated one from the Alexandria database"}, "ground_state": {"method": "r²SCAN", "program": "dft", "energy_above_hull_meV_per_atom": 98, "magnetic_order": "none"}, "notes_on_the_results": {"notes": ["No value is given. In r²SCAN it has an imaginary harmonic phonon, of 2.4i meV at Γ. The crystal may distort, or be held by its atoms' own motion, or the functional may be wrong. A mode this small can also come from too few k-points. Over the three modes of that frequency, Te has 61% of the atoms' mean square displacement and In 39%. Of the mean square motion between Te and its nearest neighbours (In), 14% is along the bonds and the rest across them. The interpolated phonons have a larger imaginary one, of 3.2i meV, which may be a real instability or the interpolation's fault. There were 2 runs, in which the phonons' mesh, the k-points and the Fermi surface's mesh stood for supercells of the following widths. At 14, 27 and 82 Å, a calculated phonon was imaginary, at 1.1i meV. At 17, 33 and 100 Å, a calculated phonon was imaginary, at 2.4i meV."]}, "run_times": {"this_property": ["r²SCAN single point (8 atoms, 4×4×4 k-mesh): 7 s on 4 vCPUs (Intel Xeon).", "r²SCAN relaxation (8 atoms, 6×6×6 k-mesh, 2 steps): 12 s on 4 vCPUs (Intel Xeon).", "r²SCAN relaxation (8 atoms, 432 k-points, 2 steps): 6 s on 16 vCPUs (Intel Xeon).", "r²SCAN DFPT electron–phonon coupling with its ground state, Boltzmann resistivity and Eliashberg equations, completed despite an imaginary phonon, 2 runs (8 atoms): 12 min (4×4×4 k-mesh, 2×2×2 q-mesh, 12×12×12 fine k- and q-mesh) and 47 min (128 k-points, 16-point q-mesh, 3,456-point fine k- and q-mesh) on 16 vCPUs.", "Together these used 16 vCPU-hours."]}}